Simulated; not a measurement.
{"formula": "Ba2NiTeO6", "space_group": "Fm-3m", "property": "effective masses", "method": {"name": "r²SCAN+U without spin–orbit coupling or phonons, as the bare bands' conductivity masses, averaged over each edge's carriers at 300 K", "program": "The DFT code and BoltzTraP2 26.3.1", "known_error": "We have no test on magnets, whose masses depend strongly on the functional and the U."}, "notes": ["The distance to the next band is the least at one k-point, among the states within 0.1 eV of the edge.", "The masses are averaged over magnetic domains.", "The moments are held in their order, which a real crystal may have lost at 300 K. Another order, even of nearly the same energy, can halve or double a heavy mass.", "These masses can depend strongly on the U, and with the same U two codes differed by a quarter in one of our tests. Real carriers in such a crystal may hop as small polarons, which are left out.", "The remaining notes are on the crystal's structure and ground state.", "In our tests on oxides of divalent Mn or Ni, the gap in r²SCAN with a U was mostly too narrow, by up to 1.8 eV.", "r²SCAN+U can choose the wrong magnetic order, or give one to a crystal that really has none."], "structure": {"cell": {"a": 8.119}, "sites": [["Ba", "8c", 0.25, 0.25, 0.25], ["Ni", "4a", 0, 0, 0], ["Te", "4b", 0.5, 0.5, 0.5], ["O", "24e", 0.2611, 0, 0]], "relaxed_in": "r²SCAN+U (U = 2.4 eV on Ni)", "starting_structure": "a calculated one from the Alexandria database"}, "values": {"electron_mass_mₑ": 0.31, "electron_density_of_states_mass_mₑ": 0.3, "effective_density_of_conduction_states_at_300_K_per_cm3": 4.1e+18, "distance_to_the_next_conduction_band_of_its_spin_eV": 0.84, "hole_mass_mₑ": 2.3, "hole_density_of_states_mass_mₑ": 6.6, "effective_density_of_valence_states_at_300_K_per_cm3": 4.3e+20, "distance_to_the_next_valence_band_of_its_spin_eV": 0.0}, "ground_state": {"method": "r²SCAN+U", "program": "dft", "energy_above_hull_meV_per_atom": 6, "magnetic_order": "antiferromagnetic"}, "notes_on_the_results": {"notes": ["Three bands of one spin meet at the valence top, to within 5 meV.", "The magnetic cell is twice as large as the crystal's primitive cell. That folds the bands, so the next band can be the same one, brought from another wavevector.", "The remaining notes are on the crystal's structure and ground state.", "The crystal lies 6 meV per atom above another structure of this formula, a measured one (COD 1537536) in space group R-3m."]}, "run_times": {"this_property": ["r²SCAN+U single point with band energies, 6 runs (20 atoms, 150 k-points, spin-polarised): from 12 s (bands at 17 k-points) to 41 s (bands at 320 k-points) on 16 vCPUs (AMD EPYC), summing to 2.7 min.", "BoltzTraP2, band interpolation and Boltzmann transport (20 atoms, 18 bands, 364 irreducible k-points): 20 s on 4 vCPUs (Intel Xeon).", "Together these used 45 vCPU-minutes."]}}